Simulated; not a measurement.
{"formula": "SrLaPS", "space_group": "R3m", "property": "surface energy and band edges", "of": {"face": "(2 1 -3 4)", "terminations": ["SrLaPS, with SrLaPS at 1.35 Å beneath it as cut", "SrLaPS, with SrLaPS at 1.36 Å beneath it as cut"]}, "method": {"name": "r²SCAN+rVV10 on a slab", "program": "dft"}, "notes": ["The cut breaks 3.7 La–P (2.92 Å), 3.7 La–S (3.04 Å), 3.7 Sr–P (3.08 Å) and 3.7 Sr–S (3.07 Å) bonds per nm², for the two new faces together.", "The slab's two sides differ, so its energy and stress are their means, and any pair of numbers is in the order of the terminations.", "The slab is bare and stoichiometric. A learned potential (PET-OMat) chose its cut.", "The remaining notes are on the crystal's structure and ground state.", "The gap in r²SCAN+rVV10 is typically 20 to 30% too narrow, by our tests."], "caution": "Some of these results are doubtful; see the notes after them.", "structure": {"cell": {"a": 4.286, "c": 20.951}, "sites": [["Sr", "3a", 0, 0, 0], ["La", "3a", 0, 0, 0.4956], ["P", "3a", 0, 0, 0.7546], ["S", "3a", 0, 0, 0.2467]], "relaxed_in": "r²SCAN+rVV10", "starting_structure": "a calculated one from the Alexandria database", "slab": {"atoms": 48, "thickness_A": 16.3, "surface_cell": {"a": 7.41, "b": 11.34, "gamma": 77.4}}}, "values": {"mean_surface_energy_J_per_m2": null, "ionisation_energy_eV": null, "electron_affinity_eV": null}, "ground_state": {"method": "r²SCAN+rVV10", "program": "dft", "energy_above_hull_meV_per_atom": 67, "magnetic_order": "none"}, "notes_on_the_results": {"notes": ["As cut, the slab has an electric field inside, from a polar cut or from charge that passes between its sides, and it wasn't relaxed. Another termination of this face needn't have one. Such a field tilts a slab's levels, and makes its energy depend on its thickness. So its figures are unreliable, and none is given as a value."], "on_the_method": {"known_error": "None applies, since it gives no value."}}, "run_times": {"this_property": ["The learned potential PET-OMat, first guess at the structure, which DFT may not use (4 atoms): 9 s on 4 vCPUs (Intel Xeon).", "The learned potential PET-OMat, screening and relaxations of candidate slabs, 4 runs (at most 128 atoms): from 25 s (1 face) to 91 s (13 faces) on 16 vCPUs, summing to 3.1 min.", "r²SCAN+rVV10 single point, 8 runs (cell with vacuum): from 8 s (28 atoms, 9 k-points) to 51 s (80 atoms, 6 k-points) on 16 vCPUs, summing to 3.9 min.", "r²SCAN+rVV10 single point, 6 runs: from 11 s (4 atoms, 120 k-points) to 70 s (4 atoms, 2,002 k-points) on 4 vCPUs (Intel Xeon), summing to 2.5 min.", "r²SCAN+rVV10 relaxation in a fixed cell, 2 runs (9 k-points, cell with vacuum, 4 steps): 20 s (40 atoms) and 37 s (28 atoms) on 16 vCPUs.", "r²SCAN+rVV10 single point with band energies (40 atoms, 16 k-points, bands at 20 k-points, cell with vacuum): 67 s on 16 vCPUs (Intel Xeon).", "r²SCAN+rVV10 single point with band energies, 2 runs (4 atoms, bands at 1 k-point): 4 s (64 k-points) and 8 s (196 k-points) on 4 vCPUs (Intel Xeon).", "HSE06 single point with band energies (4 atoms, 196 k-points, bands at 1 k-point): 8 s on 16 vCPUs (AMD EPYC).", "HSE06 single point (28 atoms, 9 k-points, cell with vacuum): 1.8 min on 16 vCPUs (Intel Xeon).", "Together these used 3.1 vCPU-hours.", "These runs were for 5 cuts of its faces together."]}}